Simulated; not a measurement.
{"formula": "Y2InSi2", "space_group": "P4/mbm", "property": "electric field gradients and quadrupole couplings", "method": {"name": "r²SCAN", "program": "dft", "known_error": "In our tests on 74 crystals, 83 quadrupole couplings of various elements lay typically 10% from the measured ones, and within 25% four times in five, though small ones can be far off."}, "notes": ["The gradients are for atoms at rest. Vzz is the tensor's principal value of largest size. A coupling is the size of eQVzz/h, for the isotope's tabulated quadrupole moment Q (Stone, IAEA, INDC(NDS)-0833, 2021).", "Spin–orbit coupling is left out, which can move the gradients at and beside In. In our tests it moved some heavy elements' by next to nothing, and Bi's in Bi₂Se₃ by over half."], "caution": "Some of these results are doubtful; see the notes after them.", "structure": {"cell": {"a": 7.194, "c": 4.206}, "sites": [["Y", "4g", 0.1798, 0.6798, 0], ["In", "2b", 0, 0, 0.5], ["Si", "4h", 0.3844, 0.8844, 0.5]], "relaxed_in": "r²SCAN", "starting_structure": "a calculated one from the Alexandria database"}, "values": {"sites": {"Y": {"Vzz_1e21_V_per_m2": 5.28, "asymmetry": 0.56}, "In": {"Vzz_1e21_V_per_m2": -7.61, "asymmetry": 0.0, "Vzz_axis": "along c", "isotope": "115In", "quadrupole_coupling_size_MHz": 142, "highest_NQR_line_MHz": 23.7}, "Si": {"Vzz_1e21_V_per_m2": -3.59, "asymmetry": 0.19}}}, "ground_state": {"method": "r²SCAN", "program": "dft", "energy_above_hull_meV_per_atom": 8, "magnetic_order": "none"}, "notes_on_the_results": {"notes": ["By Löwdin's projections, In's p orbital along the axis of Vzz holds 0.87 electrons, and the two across it 0.65 each on average. These counts move charge from anions to cations, so they compare only between sites with like neighbours, and to about 0.03 electron. In our tests such counts followed large changes of a gradient, but not always those of about 10%.", "At Y and Si, a coarser mesh of k-points may change the gradient by up to a quarter, or by 0.04 × 10²¹ V/m² where it is small."]}, "run_times": {"this_property": ["r²SCAN single point with electric field gradients, 2 runs (10 atoms): 8 s (882 k-points) and 11 s (1,792 k-points) on 16 vCPUs (AMD EPYC).", "r²SCAN single point (10 atoms, 400 k-points): 18 s on 4 vCPUs (AMD EPYC).", "Together these used 6.3 vCPU-minutes."]}}